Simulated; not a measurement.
{"formula": "Tm2S3", "space_group": "Ia-3", "property": "large polarons", "method": {"name": "r²SCAN, by Fröhlich's model and Feynman's solution of it, from the band masses, the Born charges and the vibrations at Γ", "program": "our DFT code", "known_error": "In our tests on six simple semiconductors and halides, the electrons' coupling lay within 20% of the value that follows from measurements in five (listed by Devreese, arXiv:cond-mat/0004497) and was half of it in CuCl (whose measured phonon we took from memory), and holes, edges of d or f bands and compounds of Pb, Bi or Po weren't tested; none of those tests used our PAW files with 4f in the core."}, "notes": ["With 4f held in the core, the band edges are those of the other electrons, and the real crystal may have a 4f level between them.", "Masses are in electron masses, at the polar phonons' energy from each band edge, and α is the Fröhlich coupling. The model leaves out short-range forces, which can trap a carrier whatever its α.", "The remaining notes are on the crystal's structure and ground state.", "Tm is calculated as trivalent, with its 4f electrons held in the core, so their moment and levels are left out. Its PAW file is pslibrary's, regenerated with an added f projector that was set by agreement with VASP.", "Tm's empty 4f level may really lie below the conduction band, and narrow the gap.", "The gap in r²SCAN is usually too narrow, unless a real 4f level lies inside it."], "structure": {"cell": {"a": 12.488}, "sites": [["Tm", "8a", 0, 0, 0], ["Tm", "24d", 0.2981, 0, 0.25], ["S", "48e", 0.0892, 0.1434, 0.6335]], "relaxed_in": "r²SCAN", "starting_structure": "a measured one from the Crystallography Open Database"}, "values": {"electron_frohlich_coupling": 1.45, "electron_polaron_binding_meV": 56, "electron_polaron_mass_m_e": 0.73, "hole_frohlich_coupling": 2.1, "hole_polaron_binding_meV": 83, "hole_polaron_mass_m_e": 2.1, "mean_longitudinal_polar_phonon_meV": 38}, "ground_state": {"method": "r²SCAN", "program": "our DFT code", "energy_above_hull_meV_per_atom": 0, "magnetic_order_without_4f_moments": "none"}, "notes_on_the_results": {"notes": ["ε∞ is 5.46 and ε₀ is 12.2, and 1/ε∞ − 1/ε₀, as a mean over directions, is 0.102. The longitudinal polar modes that screen most lie between 35 and 42 meV.", "Electrons, at Γ: the conductivity mass is 0.56, and α uses ⟨√m⟩² = 0.56. Summed over the polar modes, α is 1.45, and with a mean phonon of 38 meV the length √(ħ/2mω) is 13.3 Å. The polaron is bound by 56.4 meV, and its mass is 0.73.", "Holes, at Γ: the conductivity mass is 1.4, and α uses ⟨√m⟩² = 1.2, over 3 bands. Summed over the polar modes, α is 2.10, and with a mean phonon of 38 meV the length √(ħ/2mω) is 9.1 Å. The polaron is bound by 82.9 meV, and its mass is 2.1. The bands' mixing, which is left out, would make the polaron heavier. By direction and band, the masses run from about 0.33 to 3.5 or more, so one mass stands for them only roughly."]}, "run_times": {"this_property": ["Our DFT code, r²SCAN DFPT Γ-point phonons, permittivity and Born charges with their ground state (40 atoms, 3×3×3 k-mesh, 4×4×4 k-mesh for the field's response in a reduced basis): 30 min on 16 vCPUs (Intel Xeon).", "Our DFT code, r²SCAN single point with band energies (40 atoms, 3×3×3 k-mesh, bands at 56 k-points): 57 s on 16 vCPUs (Intel Xeon).", "Together these used 8.2 vCPU-hours."]}}